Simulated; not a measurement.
{"formula": "BaZrF6", "space_group": "R-3", "property": "Bader charges", "method": {"name": "r²SCAN, with Bader's analysis of the density", "program": "our DFT code", "known_error": "In our tests on over 100 crystals, our DFT code's and VASP's mean charges of an element differed by 0.01 e in the median, and by about 0.3 e at most, in perchlorates, where our DFT code's match a calculation with all the electrons."}, "notes": ["A Bader charge is not an oxidation state: in a salt it's usually smaller, and in an alloy it also counts how the atoms share the space.", "Our own script averages the atoms' charges, and gives any maximum of the density on a bond between two like atoms of a non-metal or metalloid to those atoms.", "The remaining notes are on the crystal's structure and ground state.", "The gap of a halide in r²SCAN is typically 25 to 35% too narrow, by our tests."], "structure": {"cell": {"a": 7.421, "c": 7.487}, "sites": [["Ba", "3a", 0, 0, 0], ["Zr", "3b", 0, 0, 0.5], ["F", "18f", 0.0647, 0.2369, 0.6684]], "relaxed_in": "r²SCAN", "starting_structure": "a calculated one from the Open Quantum Materials Database"}, "values": {"mean_charges_e": {"Ba": 1.78, "Zr": 2.87, "F": -0.78}, "mean_basin_volumes_Å3": {"Ba": 23.4, "Zr": 9.8, "F": 14.3}}, "ground_state": {"method": "r²SCAN", "program": "our DFT code", "energy_above_hull_meV_per_atom": 37, "magnetic_order": "none"}, "notes_on_the_results": {"notes": ["The remaining notes are on the crystal's structure and ground state.", "The crystal lies 37 meV per atom above another structure of this formula, a measured one (COD 2106543) in space group P2_1/c."]}, "run_times": {"this_property": ["Our DFT code, r²SCAN single point with Bader charges (8 atoms, 320 k-points): 11 s on 4 vCPUs (AMD EPYC)."]}}